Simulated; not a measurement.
{"material": "amorphous Zn₈₀Mg₁₁Ga₉ oxide", "nominal_atomic_percent": {"Ga": 4.4, "Mg": 5.38, "O": 51.1, "Zn": 39.12}, "how_its_cells_were_made": "The learned potential PET-MAD-S 1.6 cooled 6 melts of about 100 atoms (starting temperature 2300 to 2500 K) at 51 to 160 K/ps, with its pressure corrected to DFT's, to 45% of their starting temperature, and then to 300 K in a few ps. VASP, in r²SCAN+rVV10 without spin, then relaxed each glass's atoms and volume at 0 K. Springs kept the hot anions from pairing. So fast a quench leaves more disorder than a real glass has, and the composition may really crystallise or unmix.", "cell": "Number 3 of 6. One cell's values scatter about the glass's.", "atoms_in_the_cell": {"Ga": 4, "Mg": 6, "O": 51, "Zn": 39}, "structure": {"method": "A learned potential's quench, last relaxed in r²SCAN+rVV10 by our DFT code.", "cubic_cell_side_angstrom": 10.622, "positions_angstrom": {"Ga": [[0.45, 1.32, 0.47], [9.08, 6.8, 4.11], [0.25, 0.15, 5.54], [9.02, 6.02, 8.66]], "Mg": [[8.62, 2.35, 4.21], [9.83, 4.19, 2.3], [2.77, 0.94, 2.69], [7.93, 0.04, 5.91], [6.29, 8.01, 9.37], [3.83, 3.49, 4.04]], "O": [[0.93, 9.06, 5.83], [7.24, 8.9, 6.52], [3.27, 4.06, 0.16], [7.09, 10.4, 1.61], [10.04, 3.68, 4.28], [9.77, 8.11, 0.07], [6.3, 4.6, 0.8], [7.35, 6.65, 8.24], [8.77, 5.02, 10.23], [4.0, 9.95, 5.85], [4.88, 1.07, 10.35], [8.98, 5.98, 2.42], [2.97, 7.05, 4.44], [5.92, 7.96, 3.59], [5.75, 3.57, 8.62], [7.87, 1.89, 9.99], [10.6, 6.33, 5.08], [2.12, 0.62, 0.78], [3.06, 1.87, 8.34], [9.81, 0.26, 1.26], [7.7, 9.68, 9.29], [2.18, 7.9, 10.47], [6.83, 7.77, 0.64], [2.47, 7.22, 7.36], [7.96, 5.94, 5.26], [6.54, 10.58, 4.5], [1.38, 0.02, 3.81], [1.21, 1.66, 6.17], [0.16, 3.12, 0.87], [10.07, 7.49, 8.13], [2.26, 2.76, 3.13], [9.58, 10.58, 7.12], [4.02, 9.8, 2.31], [4.04, 6.75, 1.69], [9.35, 0.57, 4.53], [1.17, 8.29, 2.36], [4.88, 6.54, 9.44], [1.78, 9.9, 8.6], [4.74, 9.24, 8.75], [7.58, 3.15, 5.67], [10.57, 1.68, 9.32], [1.1, 5.35, 2.26], [8.07, 2.91, 2.43], [9.77, 4.53, 7.81], [5.29, 4.68, 3.58], [4.84, 1.97, 2.82], [5.32, 5.83, 6.28], [4.67, 2.66, 5.68], [2.52, 4.35, 5.43], [9.11, 8.52, 3.41], [6.69, 0.83, 7.38]], "Zn": [[0.58, 8.53, 9.49], [6.22, 2.63, 7.0], [2.6, 9.21, 6.91], [2.33, 9.35, 1.16], [1.09, 2.9, 4.65], [5.28, 8.26, 1.65], [5.43, 1.36, 4.6], [4.62, 6.46, 3.54], [3.41, 7.63, 9.02], [6.45, 4.63, 5.09], [8.73, 8.86, 7.81], [5.7, 5.42, 8.15], [10.2, 7.39, 1.74], [8.19, 1.4, 1.27], [3.45, 0.08, 9.39], [4.76, 9.32, 4.26], [4.58, 5.43, 0.38], [6.78, 7.13, 6.25], [1.89, 8.68, 4.14], [6.4, 0.56, 9.34], [5.53, 9.86, 7.04], [4.14, 2.83, 9.66], [1.98, 3.74, 1.46], [10.05, 3.58, 9.59], [9.34, 4.51, 5.94], [2.15, 6.7, 1.41], [3.0, 2.68, 6.63], [5.31, 0.56, 1.53], [10.3, 10.1, 2.96], [7.38, 9.34, 3.27], [8.88, 0.85, 8.67], [8.28, 9.24, 0.49], [1.52, 5.65, 4.13], [0.62, 7.26, 6.62], [7.19, 3.68, 9.98], [3.39, 6.04, 6.15], [6.18, 3.45, 2.32], [1.24, 1.1, 8.06], [7.62, 6.05, 1.0]]}}, "density": {"method": "The volume that VASP's r²SCAN+rVV10 gave after the learned potential's quench.", "known_error": "It was 4% from the measured density (root mean square) in 45 oxide glasses and dense films.", "g_per_cm3": 5.25}, "thermal_conductivity": {"method": "Calculated by the harmonic theory of Allen and Feldman, in r²SCAN+rVV10 without spin, by our plane-wave PAW DFT code. That relaxed the cell's atoms again at its volume, to 0.003 eV/Å, and found its force constants by perturbation theory, at 500 eV and Γ. They were interpolated to 4×4×4 wavevectors, with the long-ranged forces of the Born charges. A mode's diffusivity sums its couplings to the others by the heat flux, and we gave that sum's delta function a Gaussian's standard deviation of 0.99 meV, which is four spacings of the lower half of the modes. The modes have Bose–Einstein statistics, and the structure is frozen at every temperature. Anharmonicity, the long free paths of sound waves, any electrons' heat and a film's interfaces are left out.", "known_error": "It usually reads low, and it failed its check on films. For about 55 bulk oxide glasses at room temperature, it gave a median 0.8 of the measured value, and 0.65 to 1.1 for eight in ten. About a quarter of those were measured as diffusivities, which we multiplied by our own heat capacities. For 19 oxide and nitride films the median was 0.8 too, but that range was 0.5 to 1.6, and it predicted the changes between one laboratory's films no better than assuming none. In–Zn and In–Ga–Zn oxides read 0.45 to 0.75, and no oxide of Hf or Zr could be checked. Other temperatures are nearly unchecked, and the cold values can be much lower still, as Si₃N₄'s was at 100 K.", "at_300_k_w_per_m_k": 0.8, "along_x_y_and_z_at_300_k_w_per_m_k": [0.805, 0.811, 0.784], "by_temperature_w_per_m_k": {"100 K": 0.476, "150 K": 0.609, "200 K": 0.698, "250 K": 0.759, "300 K": 0.8, "400 K": 0.849, "500 K": 0.876, "600 K": 0.891}}, "dielectric_response": {"method": "Perturbation theory in r²SCAN+rVV10 by our DFT code, on a shifted 2×2×2 mesh, with the ions' part from the harmonic modes at Γ. One soft mode can dominate that part in a cell.", "known_error": "These weren't themselves checked against measurements. In 356 oxide cells both constants were a median 2% above those of a method in VASP, whose static constant erred by about 25% against measured oxides. That one was 1.6 to 1.8 times too high for five of nine films with much La or Zr, and only 0.4 to 0.6 of the four highest measured constants, those of Nb₂O₅, SrTa₂O₆, LaLuO₃ and a bismuth borate.", "electronic_dielectric_constant": 3.99, "static_dielectric_constant": 13.9, "mean_born_charges_e": {"Ga": 2.81, "Mg": 2.01, "O": -2.03, "Zn": 2.06}}, "notes_on_the_results": {"remarks": ["2 of the 6 melts showed Bragg peaks at first, and ended amorphous only when cooled again, faster."]}, "run_times": ["r²SCAN+rVV10 relaxation, perturbation theory with a field and Allen–Feldman sums in our DFT code (100 atoms): 688 s on 16 vCPUs (AMD EPYC)."]}